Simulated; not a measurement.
{"formula": "YMgInGe2", "space_group": "P3m1", "property": "optical response and colour of a metal", "method": {"name": "r²SCAN", "program": "dft", "known_error": "In our tests on 21 metals, its reflectance near 633 nm missed the measured one by 4 percentage points in the median, but by 19 to 28 in copper, TiN and AuAl₂, and in an earlier test by 38 in VN."}, "notes": ["The spectrum is that of independent particles, without local fields or spin–orbit coupling. The free electrons' damping isn't calculated, but taken as 0.1 eV. The transitions between bands are smeared by 0.1 eV, and their lifetimes, which would smooth peaks and dips, are left out.", "A reflectance is a flat surface's at normal incidence, and the colour is that of its mirror reflection in daylight. They and ε are means over polarisations. The film is free-standing and has that mean ε, and the sunlight is AM1.5G. The sphere is far smaller than the wavelength, and a value for a range is a mean over photon energy. The dip is the lowest clear local minimum from 390 to 750 nm, and its place is only rough."], "caution": "Some of these results are doubtful; see the notes after them.", "structure": {"cell": {"a": 4.373, "c": 7.048}, "sites": [["Y", "1a", 0, 0, 0], ["Mg", "1b", "1/3", "2/3", 0.3481], ["In", "1c", "2/3", "1/3", 0.6197], ["Ge", "1b", "1/3", "2/3", 0.7635], ["Ge", "1c", "2/3", "1/3", 0.2262]], "relaxed_in": "r²SCAN", "starting_structure": "a guess, made by putting other elements into another crystal's structure, and relaxing or resizing it with learned potentials"}, "values": {"unscreened_plasma_energy_of_free_electrons_eV": null, "polarisation_of_plasmon_and_onset": "none, as they are those of the mean ε", "lowest_plasmon_eV": null, "interband_onset_eV": null, "reflectance_percent": {"450 nm": 54, "550 nm": 47, "633 nm": 51, "650 nm": 51}, "permittivity_at_633_nm": {"ε1": 10, "ε2": 22}, "dip_in_reflectance": {"wavelength_nm": 530, "reflectance_percent": 47}, "interband_ε2": {"0.5 eV": 2.9, "0.75 eV": 6.2, "1 eV": 15, "1.25 eV": 21, "1.5 eV": 23, "2 eV": 22, "3 eV": 21, "5 eV": 8.4}, "colour_CIELAB": {"L*": 75, "a*": 5, "b*": -5, "C*": 7}, "sunlight_absorbed_by_an_opaque_piece_percent": 49, "daylight_through_a_10_nm_film_percent": 22, "width_of_hyperbolic_range_eV": 0.0, "absorption_of_a_small_sphere_in_water_um2_per_um3": {"400 to 700 nm": 9.6, "700 to 1350 nm": 2.8}, "mean_interband_ε2_from_800_to_2500_nm": 14}, "ground_state": {"method": "r²SCAN", "program": "dft", "energy_above_hull_meV_per_atom": 0, "magnetic_order": "none"}, "notes_on_the_results": {"notes": ["In this method it is a semimetal, whose few free carriers depend on how the Fermi level is smeared. Their plasma energy comes out about 1.4 eV (1.3 across c and 1.5 along c), which is too rough to count as a value, and the plasmon gets none either.", "Up to 8 eV, the mean ε₂ of the transitions between bands has local peaks of 24 at 1.7 eV and 25 at 2.7 eV. It is already over 1 at 0.3 eV, the lowest energy that is looked at, so no onset is given.", "At 633 nm, depending on the polarisation, it reflects 52% across c and 49% along c, a contrast of 3 points.", "The absorption of a small sphere of it in water has no strong, clear peak between 0.5 and 5 eV, but rises to 57 μm² per μm³ by 5 eV. The sphere's plasmon needs ε₁ near −3.5 and a small ε₂.", "From 2.84 eV to 3.11 eV, ε₁ is negative for one polarisation and positive for another, and that is the widest of several such stretches. But to count as hyperbolic it has to be larger in size than ε₂ in both, and no such range is 0.05 eV wide. Within that stretch it comes nearest at 3.04 eV, where ε is −1.4 + 19i across c and 2.5 + 24i along c."]}, "run_times": {"this_property": ["r²SCAN single point with independent-particle optics (5 atoms, 600 k-points, 71 bands, k·p interpolation between the k-points): 45 s on 4 vCPUs (AMD EPYC)."]}}